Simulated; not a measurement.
{"property": "capture of carriers at a defect's level", "host": "α-Al₂O₃", "formula": "Al2O3", "space_group": "R-3c", "defect": "Ca on a site of Al next to Ca on a site of Al", "symbol": "Ca_Al–Ca_Al", "level": "(+1/0)", "series": ["Capture at the levels of Ca_Al–Ca_Al in α-Al₂O₃", "Capture at the (+1/0) level of Ca_Al in α-Al₂O₃, alone and with a neighbouring defect"], "method": "Every value is calculated by DFT, and not measured, in our plane-wave PAW DFT code. Each is under its method's name: the screened hybrid HSE06; DD-r²SCAN, which is r²SCAN with a share of 1/ε∞ = 0.322 of unscreened exact exchange; the middle-range hybrid HISS; or plain r²SCAN, whose gap is too narrow. The cell has 190 sites, on r²SCAN's lattice, with one mean-value k-point and smooth cutoffs centred on 510 eV (HSE06 and HISS) and 540 eV (DD-r²SCAN and r²SCAN). Each charge's start came from a search of many sites, shapes and spins in r²SCAN and HSE06, on an earlier build. HSE06 relaxed those starts. To find two states that a downhill path joins, one charge's structure is then given the other charge and relaxed. Each method relaxed both states at those spins, and followed each along the line through the minima, with closed shells kept unpolarised. Lower electronic states were searched for at both minima's structures, and not at the other points. The points take a looser SCF tolerance than the default, which moved a test's energy by under 0.2 meV. Where the carrier leaves its orbital on the defect, the difference of the two curves is extended as a straight line. Levels have Kumagai and Oba's correction (Phys. Rev. B 89, 195205), and count from that method's own band edges. The ions beyond the cell are added, as a second vibration that a point charge displaces, to the relaxation energies, Huang–Rhys factors, light, barriers and cross-sections. Cross-sections follow Alkauskas, Yan and Van de Walle (Phys. Rev. B 90, 075202), on each method's anharmonic curves. All take HSE06's electron–phonon coupling with the bands within 26 meV of the edge, uncorrected for the cell's charge, and a point charge's Sommerfeld factor at HSE06's harmonic mean mass. That analysis is by our own code. There is no spin–orbit coupling, dispersion term, vibrational entropy or narrowing of the gap by vibrations.", "lab_check": {"result": "This kind missed most of the marks that were set before it was compared with measurements. Only its levels passed. The figures are HSE06's, mostly for Si, Ge and GaN, and no gate oxide or silicon nitride was checked.", "levels": "Passed in HSE06 and DD-r²SCAN, and missed in the other two. 55 of 57 were found, and missed by 0.13 eV on average (10% of the gap), and by up to 0.67. DD-r²SCAN's missed by 0.13, HISS's by 0.18 and r²SCAN's by 0.28. Differences within a host missed by 0.14 eV, which is 90% of their mean size, though those over 0.2 eV had the right sign in 93% of pairs. The only three in oxides (Ga₂O₃ and ZnO) were all about 0.4 eV too shallow (34 to 71% of their depth). HSE06's gaps of GaN and AlN are 8% too narrow, and the other hybrids' 5 to 16% too wide. Oxides' gaps may be further off.", "relaxation_energies": "Missed. 20 were too large by 0.17 eV on average (53% of the measured mean), as an offset and not a factor, and the other hybrids' were larger still. In GaN about 0.07 eV of that comes from how the measured ones are defined. Changes within a host were good to 28%, and those over 0.1 eV had the right sign in 96% of pairs. Ten phonon energies were 37% too low, largely as they leave out the ions beyond the cell.", "light": "Missed. All 16 energies were too low, by 0.45 eV on average (17%; DD-r²SCAN's missed by 12% and HISS's by 11%) and by up to 1.3 in ZnO, though changes over 0.2 eV within a host all had the right sign. Ten widths in GaN were within 11% on average, but their order was unreliable.", "cross_sections": "Missed badly. 30 of 44 got a value. The 16 that release under three times their relaxation energy were off by a median factor of 10, and by up to 10⁵. The other 14 were off by a median factor of about 6,000, and by up to 10¹⁰ or more, nearly all too low, as were all 7 at attractive centres.", "barriers": "Missed. The cross-sections' own had a value for only 11, which missed by 0.02 eV on average, or as much as their size. Of the 16 classical barriers on the curves, 8 were under 0.1 eV, and the rest were 0.12 to 2.3 eV. So a high barrier or a small cross-section here doesn't show that the real capture is slow."}, "known_error": "A random sample, of 69 levels of 25 defects, was repeated in HSE06 in a cell about twice as large, at one k-point. In gaps over 2 eV the levels moved by 0.3% of the gap on average, the relaxation energies by 1.5% of their mean and the barriers by 5% of theirs. In narrower gaps those were 1.3%, 7% and 27%, the last mostly in a few cases. Cross-sections typically moved under twofold, but at worst by over 10⁵ (in Ge). By the later, fuller set of those repeats, about one in nine distances between the minima, and one in seven Huang–Rhys factors, moved by 10% or more. Searching 26 crossings in all coordinates changed their barriers by about 20% of their mean, and lowered 5 by over 0.1 eV. In a small cell, VASP's HSE06 repeated 172 sums of the two relaxation energies to 0.3% of their mean in the wider gaps, and to 0.5% in the narrower. In one more it ended in another electronic state, and was 55% higher. A barrier that rests on an extended curve is rough. Searching 61 defects again, with three times the random moves, found a lower state at 7 of their 183 stable charges (4%).", "definitions": "Q is the mass-weighted distance along the straight line from the higher charge's minimum (x = 0) to the lower's (x = 1). A charge's relaxation energy is its energy at the other's structure above its own minimum. Its phonon energy is from the cell's curvature along Q about that minimum, and its Huang–Rhys factor counts the phonons in its relaxation. A barrier on the curves is the least classical energy at which the two states meet, with the carrier at its band's edge. Tunnelling or a crossing off the line can make a real activation energy far lower, and a repulsive centre's field adds to it. Marcus's is (released − λ)²/4λ, for the mean relaxation energy λ, where the two are within twofold. A capture is inverted if it releases more than the final charge's relaxation energy. Light's energies are vertical ones, between the level and that band's edge. They're given where they lie in the gap and both charges keep the carrier on the defect, and don't show that it glows. A width is at half height, for a Gaussian. It takes one vibration along the line for all those in the cell, and so is narrower than they would give wherever soft and stiff ones both take part. A cross-section is for direct capture by many phonons alone, into one final structure, and is the coefficient over √(3kT/m), with the density-of-states mass. It leaves out capture through excited or hydrogen-like states, other vibrations, Auger capture and light, so a real one can be far larger. The carrier is taken to be in its band, though many oxides trap holes by themselves. A host's atom between the sites, with an empty site beside it, has sometimes just swung aside by about 1 Å, with its bonds whole. A small v is a vacancy.", "notes_with_values_in_HSE06_unless_they_name_another_method": ["Some of these results are doubtful; see the notes after them."], "band_gap_eV": {"HSE06": 8.11, "DD-r²SCAN": 10.15, "HISS": 9.45, "r²SCAN": 7.15}, "level_above_valence_band_eV": {"HSE06": 0.71, "DD-r²SCAN": 1.67, "HISS": 1.12, "r²SCAN": 0.14}, "distance_between_the_minima_u½Å": {"HSE06": 1.8, "DD-r²SCAN": 2.17, "HISS": 2.12, "r²SCAN": 1.23}, "longest_move_of_an_atom_Å": {"HSE06": 0.18, "DD-r²SCAN": 0.2, "HISS": 0.21, "r²SCAN": 0.11}, "part_of_each_relaxation_energy_from_ions_beyond_the_cell_eV": 0.39, "states": [{"charge": 1, "net_spin_μB": 1, "structure_in_HSE06": "One Ca lies 0.41 Å from a 6-fold site of Al, with 7 O at 2.09 to 2.86 Å. One Ca lies 0.61 Å from a 6-fold site of Al, with 9 O at 2.04 to 2.86 Å. Those two atoms are 3.53 Å apart. Of the host's other atoms, these have drawn together: O–O from 2.53 to 1.46 Å. Of the host's other atoms, these have drawn apart: Al–O from 1.86 to 2.61 Å.", "relaxation_is_a_rough_one_from_an_extended_curve_in": "HSE06 and r²SCAN", "relaxation_energy_eV": {"HSE06": 1.14, "DD-r²SCAN": 1.46, "HISS": 1.42, "r²SCAN": 0.68}, "phonon_energy_meV": {"HSE06": 50, "DD-r²SCAN": 49, "HISS": 49, "r²SCAN": 38}, "Huang_Rhys_factor": {"HSE06": 18.0, "DD-r²SCAN": 25.0, "HISS": 24.0, "r²SCAN": 11.0}}, {"charge": 0, "net_spin_μB": 0, "structure_in_HSE06": "One Ca lies 0.42 Å from a 6-fold site of Al, with 6 O at 2.09 to 2.43 Å. One Ca lies 0.60 Å from a 6-fold site of Al, with 9 O at 2.04 to 2.86 Å. Those two atoms are 3.53 Å apart. Of the host's other atoms, these have drawn together: O–O from 2.53 to 1.46 Å. Of the host's other atoms, these have drawn apart: Al–O from 1.86 to 2.60 Å.", "relaxation_energy_eV": {"HSE06": 1.72, "DD-r²SCAN": 1.91, "HISS": 1.92, "r²SCAN": 1.04}, "phonon_energy_meV": {"HSE06": 60, "DD-r²SCAN": 56, "HISS": 56, "r²SCAN": 60}, "Huang_Rhys_factor": {"HSE06": 26.0, "DD-r²SCAN": 31.0, "HISS": 31.0, "r²SCAN": 14.0}}], "electron_capture": {"reaction": "Ca_Al–Ca_Al(+1) + e⁻ → Ca_Al–Ca_Al(0)", "centre": "attractive", "energy_released_eV": {"HSE06": 7.41, "DD-r²SCAN": 8.48, "HISS": 8.33, "r²SCAN": 7.01}, "barrier_rests_on_an_extended_curve_in": "r²SCAN", "barrier_on_the_curves_eV": {"HSE06": "over 2.5", "DD-r²SCAN": "over 2.5", "HISS": "over 2.5", "r²SCAN": "over 2.5"}, "Marcus's_barrier_eV": {"HSE06": "over 2.5", "DD-r²SCAN": "over 2.5", "HISS": "over 2.5", "r²SCAN": "over 2.5"}, "emitted_light_eV": {"HSE06": 5.69, "DD-r²SCAN": 6.57, "HISS": 6.41, "r²SCAN": 5.97}, "its_width_at_0_K_eV": {"HSE06": 0.85, "DD-r²SCAN": 0.81, "HISS": 0.83, "r²SCAN": 0.75}, "absorbed_light_that_frees_the_carrier_eV": {"DD-r²SCAN": 9.94}, "doubts_on_the_cross_section": "In HSE06 the capture releases over three times its relaxation energy, where one vibration gives far too little, and other routes usually take over. An attractive centre often captures much faster through its hydrogen-like states.", "direct_multiphonon_cross_section_at_300_K_cm²": {"HSE06": "under 1e-24", "DD-r²SCAN": "under 1e-24", "HISS": "under 1e-24", "r²SCAN": "under 1e-24"}, "in_HSE06": {"coupling_eV_per_u½Å": 0.024, "coupling_taken_at": "Ca_Al–Ca_Al(+1)", "Sommerfeld_factor_at_300_K": 10.0}}, "hole_capture": {"reaction": "Ca_Al–Ca_Al(0) + h⁺ → Ca_Al–Ca_Al(+1)", "centre": "neutral", "energy_released_eV": {"HSE06": 0.71, "DD-r²SCAN": 1.67, "HISS": 1.12, "r²SCAN": 0.14}, "barrier_rests_on_an_extended_curve_in": "HSE06, DD-r²SCAN, HISS and r²SCAN", "barrier_on_the_curves_eV": {"HSE06": 0.05, "DD-r²SCAN": 0.0, "HISS": 0.04}, "Marcus's_barrier_eV": {"HSE06": 0.09, "DD-r²SCAN": 0.0, "HISS": 0.05, "r²SCAN": 0.15}, "emitted_light_eV": {"DD-r²SCAN": 0.2}, "absorbed_light_that_frees_the_carrier_eV": {"HSE06": 2.43, "DD-r²SCAN": 3.58, "HISS": 3.04, "r²SCAN": 1.18}, "direct_multiphonon_cross_section_at_300_K_cm²": {"HSE06": 7.3e-16, "DD-r²SCAN": 3.8e-15, "HISS": 1.3e-15, "r²SCAN": 5.5e-17}, "its_range_among_the_hybrids_in_decades": 0.7, "in_HSE06": {"coupling_eV_per_u½Å": 0.019, "coupling_taken_at": "Ca_Al–Ca_Al(+1)", "Sommerfeld_factor_at_300_K": 1.0, "coefficient_at_300_K_cm³_per_s": 5.8e-09, "cross_section_cm²": {"150 K": 9.7e-16, "450 K": 6.5e-16}, "its_activation_energy_near_300_K_eV": -0.01}}, "agreement_between_methods": {"the_level_lies": {"in the gap's lower half": "HSE06, DD-r²SCAN, HISS and r²SCAN"}, "the_lower_barrier_on_the_curves_is": {"the hole's": "HSE06, DD-r²SCAN, HISS and r²SCAN"}, "the_electron's_capture_is": {"inverted": "HSE06, DD-r²SCAN, HISS and r²SCAN"}, "the_hole's_capture_is": {"not inverted": "HSE06, HISS and r²SCAN", "inverted": "DD-r²SCAN"}, "range_of_λ_among_the_hybrids_as_percent_of_its_mean": 16}, "atoms_in_HSE06": {"orbital_that_takes_the_carrier": "By Löwdin's projections at x = 0.5 and one k-point, which can make like atoms differ, it has 37% on O5 (mostly p) and 35% on O12 (mostly p), and 7% on the half of the atoms that is furthest from the defect.", "bonds_and_near_distances_that_change_most_Å_from_+1_to_0": ["O5–O12 2.14 → 2.37", "O12–Al1 2.186 → 1.998", "O12–Al3 1.947 → 1.801", "O5–Ca1 2.183 → 2.086", "O2–Ca1 2.858 → 2.954", "Al1–O11 1.817 → 1.912", "O13–Al2 1.901 → 1.990"], "columns": "atom | place at x = 0, in Å from the defect's middle | move to x = 1, in Å | moments at x = 0 and 1, in μB | Bader charges likewise", "nearest_atoms": ["Ca1 | -0.01 -1.30 -1.20 | -0.08 0.02 0.00 | 0.02 0.00 | 1.57 1.56", "Ca2 | 0.01 1.30 1.20 | 0.00 0.02 -0.01 | 0.00 0.00 | 1.54 1.54", "O1 | 0.87 3.13 1.48 | 0.01 0.01 0.00 | 0.00 0.00 | -1.67 -1.68", "O2 | 1.06 -0.47 1.32 | 0.00 0.04 0.06 | 0.02 0.00 | -1.66 -1.68", "O3 | -2.05 1.19 1.50 | 0.00 -0.01 0.00 | 0.00 0.00 | -1.67 -1.68", "O4 | -1.08 -3.03 -0.69 | -0.01 -0.02 -0.01 | 0.00 0.00 | -1.67 -1.67", "O5 | 2.08 -1.69 -0.70 | -0.17 0.07 -0.02 | 0.38 0.00 | -1.36 -1.67", "O6 | -1.03 0.65 -0.74 | -0.01 0.03 0.00 | 0.00 0.00 | -0.89 -0.89", "O7 | 0.73 -0.13 -3.01 | -0.01 0.01 -0.01 | 0.00 0.00 | -1.69 -1.69", "O8 | -1.54 -1.45 -2.94 | -0.02 -0.01 -0.02 | 0.01 0.00 | -1.69 -1.69", "O9 | -0.96 2.12 -0.79 | -0.01 0.03 0.00 | 0.00 0.00 | -0.87 -0.87", "O10 | 0.75 -2.74 -2.95 | -0.01 0.00 -0.01 | 0.00 0.00 | -1.69 -1.69", "O11 | 0.67 -3.00 1.42 | 0.03 0.00 -0.01 | 0.00 0.00 | -1.73 -1.73", "Al1 | 2.34 -2.87 0.71 | 0.08 0.04 -0.13 | 0.01 0.00 | 2.59 2.59", "O12 | 3.88 -2.84 -0.84 | 0.02 -0.07 0.09 | 0.46 0.00 | -1.31 -1.72", "Al2 | 4.76 -1.40 -1.64 | -0.04 -0.08 0.07 | 0.01 0.00 | 2.59 2.59", "Al3 | 4.77 -4.25 0.16 | 0.00 0.02 -0.05 | 0.01 0.00 | 2.59 2.59", "O13 | 5.46 -0.18 -2.92 | 0.00 -0.02 0.01 | 0.00 0.00 | -1.73 -1.72"]}, "curves_in_HSE06": {"columns": "x | Q in u½Å | the cell's energy in eV above its own minimum, of Ca_Al–Ca_Al(+1) | of Ca_Al–Ca_Al(0). Brackets mark a point that the curve leaves out, as one charge's electrons are changing their state there or before it, and a dash one that wasn't obtained.", "points": ["-1.55 | -2.78 | 2.608 | 8.142", "-1.15 | -2.06 | 1.407 | 5.930", "-0.76 | -1.37 | 0.609 | 4.031", "-0.39 | -0.70 | 0.156 | 2.528", "0.00 | 0.00 | 0.000 | 1.322", "0.25 | 0.45 | 0.058 | 0.751", "0.50 | 0.90 | 0.219 | 0.337", "0.75 | 1.35 | 0.436 | 0.085", "1.00 | 1.80 | (0.623) | 0.000", "1.32 | 2.38 | (0.825) | 0.146", "1.65 | 2.97 | – | 0.608", "1.98 | 3.56 | – | 1.410", "2.32 | 4.16 | – | 2.612"]}, "host_crystal": {"primitive_cell_Å": ["-4.7596 0.0000 0.0000", "2.3798 -4.1219 0.0000", "-2.3798 1.3740 4.3321"], "supercell_matrix": [[-2, -3, -1], [0, 2, -1], [3, 0, -1]], "nearest_image_Å": 12.7, "means_over_directions_in_r²SCAN": {"optical_permittivity": 3.1, "static_permittivity": 10.1, "mean_longitudinal_optical_phonon_meV": 108}, "masses_of_one_band_and_valley_in_HSE06": {"electron": {"density_of_states": 0.38, "harmonic_mean": 0.38}, "hole": {"density_of_states": 2.1, "harmonic_mean": 0.9}}}, "notes_on_the_results": {"notes_with_values_in_HSE06_unless_they_name_another_method": ["The search for starts, in HSE06 or r²SCAN, met a state well under its own lowest Ca_Al–Ca_Al(+1), at this charge or another, in which the host had rearranged further or another defect had formed. That state wasn't taken as a start.", "In r²SCAN the search's lowest Ca_Al–Ca_Al(+1) had a net spin of 3 μB, but that method's values here are at HSE06's spin.", "In r²SCAN the search's lowest Ca_Al–Ca_Al(0) had a net spin of 2 μB, but that method's values here are at HSE06's spin.", "When the lowest Ca_Al–Ca_Al(+1) was given an electron, it relaxed to a state 0.41 eV above the lowest Ca_Al–Ca_Al(0).", "In DD-r²SCAN and HISS the carrier changes its orbital on the defect between the minima. The curves keep to one orbital, so barriers beyond that change are less sure."]}, "run_times": ["HSE06 relaxation and search for lower electronic states in our DFT code, 4 runs (190 atoms): 19 to 44 s each on one H100.", "HSE06 in our DFT code: both charges' relaxations, the points of both curves, and the searches for lower electronic states (190 atoms): 155 s on one H100.", "HSE06 relaxation of the perfect supercell, and band edges in the primitive cell, in our DFT code (190 atoms): 22 s on one H200.", "HSE06 electron–phonon couplings with the band edges in our DFT code (190 atoms): 103 s on one H100.", "DD-r²SCAN in our DFT code: both charges' relaxations, the points of both curves, and the searches for lower electronic states (190 atoms): 230 s on one H100.", "DD-r²SCAN relaxation of the perfect supercell, and band edges in the primitive cell, in our DFT code (190 atoms): 14 s on one H200.", "HISS in our DFT code: both charges' relaxations, the points of both curves, and the searches for lower electronic states (190 atoms): 227 s on one H100.", "HISS relaxation of the perfect supercell, and band edges in the primitive cell, in our DFT code (190 atoms): 28 s on one H200.", "r²SCAN in our DFT code: both charges' relaxations, the points of both curves, and the searches for lower electronic states (190 atoms): 698 s on 32 vCPUs (AMD EPYC 9755).", "r²SCAN relaxation of the perfect supercell, and band edges in the primitive cell, in our DFT code (190 atoms): 12 s on 32 vCPUs (AMD EPYC)."]}